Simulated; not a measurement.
{"material": "Hf0.5Zr0.5O2 with B on 12.5% of the cation sites and compensating vacancies on 3.12% of the O sites, stress-free", "wanted": "its permittivity, stiffness and piezoelectric constants", "series": ["Hf0.5Zr0.5O2 with 4 X on cation sites and 2 anion vacancies, in a cell of 32 formula units, stress-free: the element X changes", "Hf0.5Zr0.5O2 with 2n B on cation sites and n anion vacancies, in a cell of 32 formula units, stress-free: the number n changes", "Fluorite oxides with 4 B on cation sites and 2 anion vacancies, in a cell of 32 formula units, stress-free: the host changes"], "method": "Plane-wave PAW DFT in our DFT code, at 0 K, in a neutral periodic cell of 32 formula units, Hf14Zr14B4O62, with a smooth cutoff centred at 570 eV (510 in HSE06). Structures were searched with the learned potential PET-MAD, and relaxed on the forces of r²SCAN+rVV10. The cations are in one fixed quasi-random arrangement. Vacancies and guest anions are on the lowest sites that a search of each stress-free phase found. The search for the tetragonal phase leans against forms in which Hf and Zr lose their eighth bond, so such a form can lie lower. The cell's edges are relaxed and its angles held, but for the monoclinic one. Values in r²SCAN, PBEsol, LDA and HSE06 are each relaxed again in that functional, on its own lattice. Gaps are between the last filled and the first empty level on four k-points that include Γ, after a search for lower electronic states. Optical permittivities and Born charges are by perturbation theory, on k-points that our DFT code refines. The ions' harmonic response, the stiffness and the Berry phases are by finite differences on the k-point (¼, ¼, ¼), and in HSE06 on those four points.", "definitions": "Permittivities are relative and at fixed strain, stiffnesses are at fixed field, and piezoelectric constants are the proper ones. All are those of one domain, with no part from moving walls, hopping defects or a change of phase. Axes 1, 2 and 3 are x, y and z, which lie along or near each cell's a, b and c. In the polar phase a is the long axis, and c points along the polarisation as counted from the fluorite structure. The tetragonal phase has a cell like the fluorite's, and its fourfold axis is that of its largest shift, which is usually a. d33f is along c, with the plane across it clamped. A mean is a third of the trace. The effective polar frequency is that at which one vibration with all the Born charges' strength would give the ions' part of the permittivity. The shifts are means along axis 3, for a field or a strain along it, and linearity is tested only there. Coordinations are Hoppe's effective ones.", "known_errors": ["Mean errors of r²SCAN+rVV10 against measurements at room temperature, with marks that were set beforehand: monoclinic and polar fluorites' static permittivity, 17% on 4 values (mark 25%); bulk yttria-stabilised zirconia's static permittivity, 21% on 4 values (mark 20%) and 44% on 1 change with doping, which misses; doped tetragonal and cubic films' static permittivity, 41% on 6 values (mark 25%), which misses; yttria-stabilised zirconia's optical permittivity, 9% on 1 value (mark 10%).", "For HfO2 and its alloys alone, the sizes were off by these amounts: static permittivity −31 to +145% (8 values).", "For ZrO2 and its alloys alone, the sizes were off by these amounts: static permittivity −11 to +27% (6 values); optical permittivity +9% (1 value).", "Laboratories differ by up to about half on these permittivities. Stiffnesses, piezoelectric constants, strained films and uncompensated vacancies weren't checked against measurements.", "Against denser k-meshes, in one or two doped cells, the semilocal permittivities, stiffnesses and e33 moved by 0.2% at most, and the shears' e by under 2%, but the one k-point splits tetragonal HfO2's two equal principal values by up to 6%.", "In 16 polar cells VASP, along our DFT code's patterns of shifts, differed on average by 2.9% in the ions' part of ε33, 3.7% in e33 and 0.6% in C33.", "In 3 doped hafnias, the standard deviation between two or three quasi-random arrangements was 0 to 2% in the monoclinic phase's mean static permittivity, 1 to 5% in the polar one's, 18 to 39% in the tetragonal one's and 7 to 43% in e33.", "In 5 doped zirconias, the standard deviation between two or three quasi-random arrangements was 0 to 1% in the monoclinic phase's mean static permittivity, 1 to 10% in the polar one's, 2 to 7% in the tetragonal one's and 3 to 32% in e33."], "doubts": ["Some of these results are doubtful; see the notes after them."], "phases": {"polar orthorhombic (Pca2₁)": {"mean_static_permittivity": {"r²SCAN+rVV10": 22.1, "r²SCAN": 22.7, "PBEsol": 23.1, "LDA": 21.7}, "static_permittivity_11_22_33": {"r²SCAN+rVV10": [18.6, 22.2, 25.6], "r²SCAN": [18.8, 23.1, 26.2], "PBEsol": [19.6, 23.6, 26.2], "LDA": [18.8, 21.8, 24.7]}, "mean_optical_permittivity": {"r²SCAN+rVV10": 4.54, "r²SCAN": 4.51, "PBEsol": 4.92, "LDA": 4.93}, "e33_C_per_m2": {"r²SCAN+rVV10": -0.96, "r²SCAN": -0.96, "PBEsol": -0.92, "LDA": -0.91}, "e31_C_per_m2": {"r²SCAN+rVV10": -1.13, "r²SCAN": -1.47, "PBEsol": -1.19, "LDA": -0.8}, "e32_C_per_m2": {"r²SCAN+rVV10": -0.73, "r²SCAN": -0.76, "PBEsol": -0.75, "LDA": -0.64}, "e15_C_per_m2": {"r²SCAN+rVV10": -0.18, "r²SCAN": -0.24, "PBEsol": -0.21, "LDA": -0.11}, "e24_C_per_m2": {"r²SCAN+rVV10": 0.33, "r²SCAN": 0.28, "PBEsol": 0.32, "LDA": 0.41}, "d33_pm_per_V": {"r²SCAN+rVV10": -1.7, "r²SCAN": -1.6, "PBEsol": -1.6, "LDA": -1.8}, "d31_pm_per_V": {"r²SCAN+rVV10": -2.9, "r²SCAN": -4.7, "PBEsol": -3.4, "LDA": -1.6}, "d32_pm_per_V": {"r²SCAN+rVV10": -0.8, "r²SCAN": -0.5, "PBEsol": -1.0, "LDA": -0.9}, "d15_pm_per_V": {"r²SCAN+rVV10": -2.7, "r²SCAN": -4.1, "PBEsol": -3.4, "LDA": -1.4}, "d24_pm_per_V": {"r²SCAN+rVV10": 5.2, "r²SCAN": 4.4, "PBEsol": 5.4, "LDA": 6.8}, "d33f_pm_per_V": {"r²SCAN+rVV10": -2.81, "r²SCAN": -2.95, "PBEsol": -2.84, "LDA": -2.62}, "C11_C22_C33_GPa": {"r²SCAN+rVV10": [306, 306, 350], "r²SCAN": [283, 299, 342], "PBEsol": [290, 289, 334], "LDA": [326, 308, 356]}, "C23_C13_C12_GPa": {"r²SCAN+rVV10": [102, 100, 102], "r²SCAN": [97, 87, 92], "PBEsol": [97, 95, 96], "LDA": [107, 113, 111]}, "C44_C55_C66_GPa": {"r²SCAN+rVV10": [64, 62, 71], "r²SCAN": [62, 56, 67], "PBEsol": [59, 58, 66], "LDA": [63, 67, 72]}, "Hill_bulk_and_shear_moduli_GPa": {"r²SCAN+rVV10": [174, 80], "r²SCAN": [163, 77], "PBEsol": [165, 75], "LDA": [183, 81]}, "gap_eV": {"r²SCAN+rVV10": 4.05, "r²SCAN": 4.12, "PBEsol": 3.59, "LDA": 3.56}, "lattice_constants_A": {"r²SCAN+rVV10": [5.23, 5.097, 5.011], "r²SCAN": [5.249, 5.114, 5.024], "PBEsol": [5.223, 5.098, 5.007], "LDA": [5.173, 5.054, 4.967]}, "no_value": {"HSE06": "It distorted past our own limits for counting it as that phase, or changed its variant. It ended 0.36 Å rms from the pure polar phase, with 5 atoms over 0.7 Å from its sites, and 26% of the way to the tetragonal phase."}, "what_explains_them_in_r²SCAN+rVV10": {"volume_per_cation_site_A3": 33.39, "density_g_per_cm3": 7.477, "by_element": {"B": {"coordination": 3.0, "bond_A": 1.384, "bader_charge_e": 2.42, "mean_born_charge_e": 2.42, "shift_against_O_pm_per_MV_per_cm": -0.26, "shift_against_O_pm_per_percent_of_strain": 0.14}, "Hf": {"coordination": 6.5, "bond_A": 2.124, "bader_charge_e": 2.73, "mean_born_charge_e": 5.12, "shift_against_O_pm_per_MV_per_cm": 1.13, "shift_against_O_pm_per_percent_of_strain": -0.87}, "Zr": {"coordination": 6.5, "bond_A": 2.133, "bader_charge_e": 2.68, "mean_born_charge_e": 5.19, "shift_against_O_pm_per_MV_per_cm": 0.88, "shift_against_O_pm_per_percent_of_strain": -0.72}, "O": {"coordination": 2.8, "bond_A": 1.979, "bader_charge_e": -1.38, "mean_born_charge_e": -2.49}}, "largest_shear_stress_that_the_held_shape_leaves_GPa": 1.6, "anions'_mean_polar_shift_A": 0.211, "vacancies'_and_guest_anions'_sites": [{"what": "anion vacancy", "bonded_sites": ["B", "B", "Hf", "Zr"], "nearest_dopant_A": 2.1, "nearest_vacancy_A": 2.6}, {"what": "anion vacancy", "bonded_sites": ["B", "B", "Zr", "Zr"], "nearest_dopant_A": 2.2, "nearest_vacancy_A": 2.6}], "effective_polar_frequency_per_cm": 305, "ions'_part_of_the_permittivity_33": {"linear": 21.0, "between fields of ±1 MV/cm": 21.1}, "with_the_ions_clamped": {"e33_C_per_m2": 0.45, "C33_GPa": 457}, "ions'_part_of_e33_C_per_m2": {"linear": -1.4, "between strains of ±0.5%": -1.4}}}, "tetragonal (P4₂/nmc)": {"mean_static_permittivity": {"r²SCAN+rVV10": 27.8, "r²SCAN": 31.3, "LDA": 27.6}, "static_permittivity's_principal_values": {"r²SCAN+rVV10": [19.1, 28.6, 35.7], "r²SCAN": [20.0, 28.3, 45.7], "LDA": [18.9, 30.1, 33.7]}, "mean_optical_permittivity": {"r²SCAN+rVV10": 4.69, "r²SCAN": 4.66, "LDA": 5.11}, "gap_eV": {"r²SCAN+rVV10": 3.58, "r²SCAN": 3.65, "LDA": 3.14}, "lattice_constants_A": {"r²SCAN+rVV10": [5.253, 4.961, 4.998], "r²SCAN": [5.277, 4.972, 5.011], "LDA": [5.175, 4.915, 4.958]}, "share_of_Hf_and_Zr_with_eight_bonds_of_those_that_vacancies_allow": {"r²SCAN+rVV10": 0.19, "r²SCAN": 0.14, "LDA": 0.29}, "no_value": {"r²SCAN+rVV10": "It's unstable against some strain, so nothing that rests on its stiffness is given.", "PBEsol": "It distorted past our own limits for counting it as that phase. It ended 0.42 Å rms from the pure tetragonal phase, with 8 atoms over 0.7 Å from its sites, and 13% of the way to the polar phase.", "HSE06": "It distorted past our own limits for counting it as that phase. It ended 0.47 Å rms from the pure tetragonal phase, with 11 atoms over 0.7 Å from its sites, and 15% of the way to the monoclinic phase."}, "what_explains_them_in_r²SCAN+rVV10": {"volume_per_cation_site_A3": 32.56, "density_g_per_cm3": 7.669, "by_element": {"B": {"coordination": 3.4, "bond_A": 1.466, "bader_charge_e": 2.42, "mean_born_charge_e": 2.89, "shift_against_O_pm_per_MV_per_cm": 0.36}, "Hf": {"coordination": 6.0, "bond_A": 2.106, "bader_charge_e": 2.72, "mean_born_charge_e": 5.15, "shift_against_O_pm_per_MV_per_cm": 1.17}, "Zr": {"coordination": 6.1, "bond_A": 2.114, "bader_charge_e": 2.68, "mean_born_charge_e": 5.25, "shift_against_O_pm_per_MV_per_cm": 1.05}, "O": {"coordination": 2.7, "bond_A": 1.967, "bader_charge_e": -1.38, "mean_born_charge_e": -2.54}}, "largest_shear_stress_that_the_held_shape_leaves_GPa": 0.9, "anions'_mean_tetragonal_shift_along_a_b_c_A": [0.4, 0.0, 0.05], "vacancies'_and_guest_anions'_sites": [{"what": "anion vacancy", "bonded_sites": ["B", "B", "Hf", "Zr"], "nearest_dopant_A": 2.0, "nearest_vacancy_A": 2.6}, {"what": "anion vacancy", "bonded_sites": ["B", "B", "Zr", "Zr"], "nearest_dopant_A": 2.4, "nearest_vacancy_A": 2.6}], "effective_polar_frequency_per_cm": 277, "ions'_part_of_the_permittivity_33": {"linear": 24.6, "between fields of ±1 MV/cm": 24.9}}}, "monoclinic (P2₁/c)": {"mean_static_permittivity": {"r²SCAN+rVV10": 16.3, "r²SCAN": 16.8, "PBEsol": 17.2, "LDA": 16.2, "HSE06": 16.2}, "static_permittivity's_principal_values": {"r²SCAN+rVV10": [14.3, 16.8, 18.0], "r²SCAN": [14.6, 17.2, 18.5], "PBEsol": [15.0, 17.7, 18.9], "LDA": [14.2, 16.8, 17.8], "HSE06": [14.3, 16.5, 17.9]}, "mean_optical_permittivity": {"r²SCAN+rVV10": 4.41, "r²SCAN": 4.39, "PBEsol": 4.77, "LDA": 4.79, "HSE06": 4.1}, "Hill_bulk_and_shear_moduli_GPa": {"r²SCAN+rVV10": [184, 84]}, "gap_eV": {"r²SCAN+rVV10": 4.23, "r²SCAN": 4.28, "PBEsol": 3.78, "LDA": 3.74, "HSE06": 5.46}, "lattice_constants_A": {"r²SCAN+rVV10": [5.283, 5.127, 5.15], "r²SCAN": [5.299, 5.145, 5.159], "PBEsol": [5.279, 5.125, 5.148], "LDA": [5.233, 5.081, 5.109], "HSE06": [5.293, 5.147, 5.15]}, "what_explains_them_in_r²SCAN+rVV10": {"angles_deg": [90.0, 90.0, 98.7], "volume_per_cation_site_A3": 34.47, "density_g_per_cm3": 7.244, "by_element": {"B": {"coordination": 3.0, "bond_A": 1.383, "bader_charge_e": 2.43, "mean_born_charge_e": 2.58, "shift_against_O_pm_per_MV_per_cm": 0.13}, "Hf": {"coordination": 6.5, "bond_A": 2.114, "bader_charge_e": 2.72, "mean_born_charge_e": 5.09, "shift_against_O_pm_per_MV_per_cm": 0.51}, "Zr": {"coordination": 6.6, "bond_A": 2.133, "bader_charge_e": 2.68, "mean_born_charge_e": 5.15, "shift_against_O_pm_per_MV_per_cm": 0.53}, "O": {"coordination": 2.9, "bond_A": 1.977, "bader_charge_e": -1.38, "mean_born_charge_e": -2.48}}, "largest_shear_stress_that_the_held_shape_leaves_GPa": 0.4, "vacancies'_and_guest_anions'_sites": [{"what": "anion vacancy", "bonded_sites": ["B", "B", "Hf", "Hf"], "nearest_dopant_A": 2.1, "nearest_vacancy_A": 5.3}, {"what": "anion vacancy", "bonded_sites": ["B", "Zr", "Zr"], "nearest_dopant_A": 2.0, "nearest_vacancy_A": 5.3}], "effective_polar_frequency_per_cm": 369, "ions'_part_of_the_permittivity_33": {"linear": 12.5, "between fields of ±1 MV/cm": 12.5}}}}, "changes": {"from": "Hf0.5Zr0.5O2, stress-free", "the polar phase's mean static permittivity": {"r²SCAN+rVV10": -0.8, "r²SCAN": -0.9, "PBEsol": -1.1, "LDA": -1.0, "methods_agree_on_the_sign": "yes"}, "the polar phase's e33, in C/m²": {"r²SCAN+rVV10": 0.56, "r²SCAN": 0.41, "PBEsol": 0.52, "LDA": 0.7, "methods_agree_on_the_sign": "yes"}, "the polar phase's d33 with its plane clamped, in pm/V": {"r²SCAN+rVV10": 1.07, "r²SCAN": 0.53, "PBEsol": 0.98, "LDA": 1.54, "methods_agree_on_the_sign": "yes"}, "the tetragonal phase's mean static permittivity": {"r²SCAN+rVV10": -32.4, "r²SCAN": -46.0, "LDA": -18.6, "methods_agree_on_the_sign": "yes"}, "the monoclinic phase's mean static permittivity": {"r²SCAN+rVV10": -2.2, "r²SCAN": -2.0, "PBEsol": -2.2, "LDA": -2.3, "HSE06": -1.9, "methods_agree_on_the_sign": "yes"}}, "r²SCAN+rVV10_structure_of_the_polar_phase": {"cell_A": [[10.459, 0.0, 0.0], [0.0, 10.193, 0.0], [0.0, 0.0, 10.022]], "fractional_positions": {"B": "0.9480 0.0979 0.9969; 0.8027 0.5951 0.7387; 0.4450 0.5984 0.4917; 0.5576 0.1368 0.2578", "Hf": "0.9812 0.9809 0.5102; 0.0220 0.7552 0.2520; 0.9838 0.4866 0.5105; 0.0092 0.2511 0.7528; 0.7337 0.7479 0.4952; 0.7444 0.2433 0.5171; 0.5136 0.7381 0.7500; 0.5103 0.7434 0.2382; 0.4833 0.4743 0.0149; 0.5144 0.2619 0.7321; 0.2736 0.9878 0.2427; 0.2458 0.7606 0.9992; 0.2284 0.7631 0.5037; 0.2340 0.2500 0.9991", "Zr": "0.0260 0.7622 0.7633; 0.9776 0.4707 0.9912; 0.0073 0.2497 0.2561; 0.7649 0.9742 0.7657; 0.7766 0.9726 0.2441; 0.7444 0.7508 0.0035; 0.7695 0.4957 0.2435; 0.7221 0.2626 0.0089; 0.4998 0.9967 0.9844; 0.4899 0.9764 0.5059; 0.2660 0.9882 0.7576; 0.2668 0.4800 0.7464; 0.2312 0.5065 0.2204; 0.2268 0.2412 0.5054", "O": "0.8665 0.8376 0.8721; 0.8867 0.8456 0.6278; 0.8661 0.8541 0.3833; 0.8807 0.8341 0.1370; 0.9176 0.5825 0.8095; 0.8134 0.5898 0.5994; 0.9287 0.5968 0.3418; 0.8339 0.5852 0.0719; 0.8722 0.3281 0.8874; 0.8967 0.3400 0.6161; 0.8448 0.3614 0.3784; 0.8797 0.3506 0.1321; 0.9361 0.0836 0.8601; 0.8326 0.0889 0.6097; 0.9205 0.0936 0.3434; 0.8374 0.0906 0.0762; 0.6166 0.8643 0.8731; 0.6388 0.8703 0.6253; 0.6157 0.8821 0.3696; 0.6432 0.8857 0.1198; 0.6958 0.6389 0.8014; 0.5511 0.6490 0.5546; 0.6787 0.6514 0.3223; 0.5816 0.6449 0.0716; 0.5974 0.3618 0.8915; 0.6370 0.3611 0.6148; 0.6306 0.3970 0.1402; 0.6662 0.1166 0.8715; 0.5834 0.1246 0.5921; 0.6702 0.1528 0.3299; 0.5728 0.1403 0.1205; 0.3775 0.8492 0.8749; 0.3839 0.8434 0.6278; 0.3642 0.8498 0.3700; 0.4038 0.8697 0.1218; 0.4329 0.5818 0.8341; 0.3333 0.5928 0.5699; 0.4329 0.5822 0.3562; 0.3487 0.6199 0.1060; 0.3591 0.3523 0.8764; 0.3691 0.3326 0.6175; 0.3572 0.3689 0.1312; 0.4311 0.0886 0.8149; 0.3176 0.0720 0.5587; 0.4492 0.0927 0.3192; 0.3188 0.0863 0.0628; 0.1341 0.8833 0.8789; 0.1300 0.8911 0.6304; 0.1134 0.8931 0.3811; 0.1563 0.8653 0.1410; 0.1785 0.6399 0.8415; 0.0778 0.6491 0.5880; 0.1783 0.6533 0.3431; 0.0941 0.6220 0.1007; 0.1141 0.3860 0.8683; 0.1316 0.3877 0.6231; 0.1113 0.3853 0.3748; 0.1178 0.3728 0.1188; 0.1833 0.1574 0.8160; 0.0729 0.1463 0.5764; 0.1862 0.1565 0.3115; 0.0542 0.1450 0.0615"}}, "notes_on_the_results": {"doubts": ["In every method the tetragonal cell has distorted with the cell's own period, and only 14 to 29% of the Hf and Zr that could have eight bonds keep them. That can halve its permittivity.", "In r²SCAN+rVV10 the tetragonal cell would deform if it were wholly free, so its permittivity is only that of a held cell. The other methods weren't tested for that."]}, "run_times": ["one phase's search with PET-MAD, and its r²SCAN+rVV10 relaxations in our DFT code, 6 runs (94 atoms): 511 to 6,115 s each on 8 vCPUs (AMD EPYC, Intel Xeon).", "r²SCAN+rVV10 relaxations and responses to fields and strains, for 3 phases, in our DFT code (94 atoms): 4,321 s on 16 vCPUs (AMD EPYC).", "the phases relaxed again in r²SCAN, in our DFT code, with steps from PET-MAD (94 atoms): 186 s on 8 vCPUs (AMD EPYC).", "r²SCAN relaxations and responses to fields and strains, for 3 phases, in our DFT code (94 atoms): 1,935 s on 16 vCPUs (AMD EPYC).", "the phases relaxed again in PBEsol, in our DFT code, with steps from PET-MAD (94 atoms): 171 s on 8 vCPUs (AMD EPYC).", "PBEsol relaxations and responses to fields and strains, for 2 phases, in our DFT code (94 atoms): 801 s on 16 vCPUs (AMD EPYC).", "the phases relaxed again in LDA, in our DFT code, with steps from PET-MAD (94 atoms): 130 s on 8 vCPUs (AMD EPYC).", "LDA relaxations and responses to fields and strains, for 3 phases, in our DFT code (94 atoms): 1,418 s on 16 vCPUs (AMD EPYC).", "HSE06 relaxations and responses to fields and strains, for 3 phases, in our DFT code (94 atoms): 450 s on one H200."]}